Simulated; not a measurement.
{"formula": "MnGeOTe", "space_group": "P2_1/m", "property": "band gap", "method": {"name": "HSE06, without phonons or spin–orbit coupling, but for the values that name the coupling", "program": "dft", "known_error": "In our tests on eight chalcogenides of divalent manganese, HSE06 missed the measured gap by 0.3 eV on average, and was about 1 eV too narrow in the one oxide."}, "notes": ["Whether the gap is direct is judged in the zone of the magnetic cell, which is twice as large as the crystal's primitive cell and folds its bands.", "That is with the moments along c, and is only an estimate, since a magnet's band edges may be other states in the two methods.", "The remaining notes are on the crystal's structure and ground state.", "r²SCAN can choose the wrong magnetic order, or give one to a crystal that really has none."], "values": {"band_gap_eV": 1.31, "gap_type": "indirect", "least_direct_gap_eV": 1.82, "band_gap_with_spin_orbit_eV": 1.29}, "structure": {"cell": {"a": 4.084, "b": 3.831, "c": 9.794, "beta": 90.52}, "sites": [["Mn", "2e", 0.2202, 0.25, 0.1213], ["Ge", "2e", 0.1775, 0.25, 0.4048], ["O", "2e", 0.7887, 0.25, 0.5057], ["Te", "2e", 0.2698, 0.25, 0.8368]], "relaxed_in": "r²SCAN", "starting_structure": "a calculated one from the Open Quantum Materials Database"}, "ground_state": {"method": "r²SCAN", "program": "dft", "energy_above_hull_meV_per_atom": 253, "band_gap_eV": 0.86, "band_gap_with_spin_orbit_eV": 0.84, "magnetic_order": "antiferromagnetic"}, "notes_on_the_results": {"notes": ["The gap with spin–orbit coupling is HSE06's, less the 0.02 eV that the coupling takes from the gap in r²SCAN on this structure.", "The remaining notes are on the crystal's structure and ground state.", "The crystal's relaxation began in space group P4/nmm with 8 atoms in the primitive cell, and didn't keep that symmetry.", "Another structure of this formula, one from OQMD in space group Pbca, lies 110 meV per atom below the crystal."]}, "run_times": {"this_property": ["HSE06 single point with band energies (16 atoms, 30 k-points, bands at 10 k-points, spin-polarised): 65 s on 16 vCPUs (AMD EPYC).", "PBEsol+U single point (16 atoms, 8 k-points, spin-polarised): 12 s on 4 vCPUs (AMD EPYC).", "HSE06 single point (16 atoms, 30 k-points, spin-polarised): 3.0 min on 16 vCPUs (AMD EPYC).", "Together these used 67 vCPU-minutes."]}}